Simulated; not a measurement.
{"series": "Al(C2H5)2(MeCp)* → Al(C2H5)(MeCp)* + C2H5* (MeCp is methylcyclopentadienyl, C6H7), on the clean faces of conductors", "what_changes": "the face", "about": "These values are gathered from the members' own records, and the series may have further members that aren't given here. A pair of members is compared in the methods that have both. The methods disagree on it if two put it in opposite orders, each by more than any stated margin, and it's otherwise too close to tell if one is within that margin. Signs are counted likewise. A percentage is null where the mean size is within the margin. Agreement between methods doesn't show that they're right.", "quantities": [{"quantity": "the reaction's energy, in eV", "methods_and_checks": ["Plane-wave PAW DFT. rev-vdW-DF2 made the structures and vibrations, from starts that learned potentials proposed, and r²SCAN+rVV10, optB88-vdW and RPBE are single points on those structures. optB88-vdW is close kin to rev-vdW-DF2, so their agreement shows little, and RPBE has no dispersion, so it binds large fragments too weakly. A star marks what is adsorbed. Each fragment is alone in its cell on a clean face, where a film that grows is crowded and rough. Energies are electronic, with no zero-point energy unless they say so. Against 9 binding energies of H, O and small molecules on Ru, Rh and Ir, derived from measurements, the mean absolute error was 0.33 eV (29% of the mean size) in rev-vdW-DF2, 0.49 (43%) in r²SCAN+rVV10, 0.33 (29%) in optB88-vdW and 0.29 (25%) in RPBE. In rev-vdW-DF2, all of them were too strong. RPBE's error is mostly that of NH₃ and two alkanes, which it binds too weakly or not at all. In rev-vdW-DF2, 7 differences between them of over 0.2 eV (0.61 on average) were 25% off, and 100% had the right sign. So rev-vdW-DF2 missed our pass mark (0.2 eV and 25%, with differences under 50% off and 85% right in sign). Trends between faces are barely tested. No measured case had a halogen, a precursor or a large ligand, or was on Mo or a compound. In all 26 whole reactions that were checked against tabulated enthalpies (of metal halides, carbonyls and RuO₄), all four methods put the way from the gaseous precursor to the film too far uphill, by a mean 1.6 to 1.9 eV a molecule (47% to 57% of the mean size). Their spread doesn't show this error, and how it's shared among the steps is unknown."], "members": [{"member": "Al₃Sc(111)", "rev-vdW-DF2": -0.09, "r²SCAN+rVV10": -0.15, "optB88-vdW": -0.03, "RPBE": -0.13}, {"member": "D0₂₃-ZrAl₃(110)", "rev-vdW-DF2": -0.63, "r²SCAN+rVV10": -0.6, "optB88-vdW": -0.56, "RPBE": -0.72}], "agreement": {"margin": 0.05, "all methods but RPBE": {"on_each_member's_sign": {"agree": 1, "disagree": 0, "too_close_to_tell": 1}, "on_each_pair's_order": {"agree": 1, "disagree": 0}}, "all methods": {"on_each_member's_sign": {"agree": 1, "disagree": 0, "too_close_to_tell": 1}, "on_each_pair's_order": {"agree": 1, "disagree": 0}}, "r²SCAN+rVV10 against rev-vdW-DF2": {"on_each_member's_sign": {"agree": 2, "disagree": 0}, "on_each_pair's_order": {"agree": 1, "disagree": 0}, "mean_difference": -0.015, "mean_absolute_difference_as_percent_of_the_mean_size": 12.5, "mean_absolute_difference_in_changes_between_members_as_percent_of_their_mean_size": 16.7}, "optB88-vdW against rev-vdW-DF2": {"on_each_member's_sign": {"agree": 1, "disagree": 0, "too_close_to_tell": 1}, "on_each_pair's_order": {"agree": 1, "disagree": 0}, "mean_difference": 0.065, "mean_absolute_difference_as_percent_of_the_mean_size": 18.1, "mean_absolute_difference_in_changes_between_members_as_percent_of_their_mean_size": 1.9}, "RPBE against rev-vdW-DF2": {"on_each_member's_sign": {"agree": 2, "disagree": 0}, "on_each_pair's_order": {"agree": 1, "disagree": 0}, "mean_difference": -0.065, "mean_absolute_difference_as_percent_of_the_mean_size": 18.1, "mean_absolute_difference_in_changes_between_members_as_percent_of_their_mean_size": 9.3}}}, {"quantity": "the barrier, as the rise from the reactants to the highest of them, the top and the products, in eV", "methods_and_checks": ["Plane-wave PAW DFT. rev-vdW-DF2 made the structures and vibrations, from starts that learned potentials proposed, and r²SCAN+rVV10, optB88-vdW and RPBE are single points on those structures. optB88-vdW is close kin to rev-vdW-DF2, so their agreement shows little, and RPBE has no dispersion, so it binds large fragments too weakly. A star marks what is adsorbed. Each fragment is alone in its cell on a clean face, where a film that grows is crowded and rough. Energies are electronic, with no zero-point energy unless they say so. Against 15 barriers of small molecules on Ru, Rh, Ir and NiAl, derived from measurements (three are those of functionals that match molecular beams, one of them RPBE), the mean absolute error was 0.41 eV (46% of the mean size) in rev-vdW-DF2, 0.50 (55%) in r²SCAN+rVV10, 0.35 (39%) in optB88-vdW and 0.16 (18%) in RPBE. On average rev-vdW-DF2 put the 7 from the gas 0.56 eV (77%) too low, the 5 splittings on the surface 0.29 eV (31%) too low and the 3 recombinations 0.28 eV (22%) too high. In rev-vdW-DF2, 29 differences between them of over 0.2 eV (0.87 on average) were 58% off, and 86% had the right sign. So rev-vdW-DF2 missed our pass mark (0.2 eV and 25%, with differences under 50% off and 85% right in sign). RPBE met it. Trends between faces are barely tested. No measured case had a halogen, a precursor or a large ligand, or was on Mo or a silicide. In all 26 whole reactions that were checked against tabulated enthalpies (of metal halides, carbonyls and RuO₄), all four methods put the way from the gaseous precursor to the film too far uphill, by a mean 1.6 to 1.9 eV a molecule (47% to 57% of the mean size). Their spread doesn't show this error, and how it's shared among the steps is unknown."]}]}